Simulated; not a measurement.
{"formula": "Ca12Be17O29", "space_group": "F-43m", "property": "spin–orbit splittings at the band edges", "method": {"name": "r²SCAN with spin–orbit coupling", "program": "dft", "known_error": "In our tests on 11 semiconductors with no atom heavier than tellurium, r²SCAN's split-off energies were typically 5% under the measured ones (in Carrier and Wei, arXiv:cond-mat/0403409), while its gaps are usually too narrow, and its spin splittings have had only one test against measurement (Sakano et al., arXiv:1205.3005)."}, "notes": ["The bands, and so the gap, were made self-consistent with spin–orbit coupling, with no atom moved.", "The remaining notes are on the crystal's structure and ground state.", "The gap in r²SCAN is typically 20 to 30% too narrow, by our tests."], "values": {"r²SCAN_gap_without_the_coupling_eV": 4.05, "r²SCAN_gap_with_the_coupling_eV": 4.05, "valence_top_at": "Γ", "conduction_bottom_at": "Γ", "valence_spin_splitting_meV": 0, "valence_spin_splitting_coefficient_α_eV_Å": "under 0.05", "conduction_spin_splitting_meV": 0, "conduction_spin_splitting_coefficient_α_eV_Å": "under 0.05"}, "structure": {"cell": {"a": 13.969}, "sites": [["Ca", "24f", 0.2065, 0, 0], ["Ca", "24g", 0.504, 0.25, 0.25], ["Be", "4a", 0, 0, 0], ["Be", "16e", 0.1744, 0.1744, 0.1744], ["Be", "16e", 0.3435, 0.3435, 0.3435], ["Be", "16e", 0.6585, 0.6585, 0.6585], ["Be", "16e", 0.8623, 0.8623, 0.8623], ["O", "4c", 0.25, 0.25, 0.25], ["O", "16e", 0.9309, 0.9309, 0.9309], ["O", "48h", 0.1135, 0.1135, 0.2508], ["O", "48h", 0.1142, 0.1142, 0.7493]], "relaxed_in": "r²SCAN", "starting_structure": "a measured one from the Crystallography Open Database"}, "ground_state": {"method": "r²SCAN", "program": "dft", "energy_above_hull_meV_per_atom": 21, "magnetic_order": "none"}, "notes_on_the_results": {"notes": ["Without the coupling, neither edge is a threefold level that lies clear of the other bands, so no split-off energy is given.", "Spins at the valence edge: the band's two branches lie within 1 meV of each other. Near Γ they have no splitting that is linear in k, or one with a coefficient under 0.05 eV Å.", "Spins at the conduction edge: the band's two branches lie within 1 meV of each other. Near Γ they have no splitting that is linear in k, or one with a coefficient under 0.05 eV Å."]}, "run_times": {"this_property": ["r²SCAN+SOC single point with band energies (58 atoms, 16 k-points, with a search for the band edges over many further k-points): 2.1 min on 16 vCPUs (AMD EPYC)."]}}